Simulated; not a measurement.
{"formula": "Mn7InN2", "space_group": "P4/mmm", "property": "magnetic ground state among collinear orders", "method": {"name": "r²SCAN", "program": "dft", "known_error": "On metals of V to Ni other than oxides and halides in our tests, it told rightly whether a magnet has a net moment or is an antiferromagnet in 82 of 96, made strong magnets' net moments 14% too large on average, and gave moments to 13 of 22 that have no magnetic order. Its competing phases and elements may have used any of our builds. Put on one zero, their energies agreed within 0.13 meV per atom in nine of ten, but about one magnetic run in fifty ended in another state."}, "notes": ["The moments are spins alone, and a site's is that within a sphere whose radius is about 0.4 of its atom's shortest bond.", "A label such as Mn1 counts that element's sites, in the structure's order.", "Moments that are too large can reverse the polarisation's sign, as they do in iron.", "In our tests r²SCAN made most magnetic metals' net moments too large, a few by over half. A weak moment can be several times too large, and even a large one may not be real.", "r²SCAN's large moments on Mn made several metals' volumes over 5% too large in our tests."], "caution": "Some of these results are doubtful; see the notes after them.", "structure": {"cell": {"a": 4.037, "c": 7.998}, "sites": [["Mn", "1a", 0, 0, 0], ["Mn", "1b", 0, 0, 0.5], ["Mn", "1c", 0.5, 0.5, 0], ["Mn", "4i", 0, 0.5, 0.2362], ["In", "1d", 0.5, 0.5, 0.5], ["N", "2g", 0, 0, 0.2466]], "relaxed_in": "r²SCAN", "starting_structure": "a calculated one, made by putting other elements into a structure from the Materials Project or the Crystallography Open Database and relaxing it with the learned potential PET-OMat"}, "values": {"magnetic_order": "ferrimagnetic", "kind_of_order_is_decided_in_this_method": true, "net_moment_μB_per_formula_unit": 2.59, "magnetisation_T": 0.23, "site_moments_μB": {"Mn1": -3.06, "Mn2": -3.2, "Mn3": -4.04, "Mn4": 3.11, "In": -0.04, "N": -0.04}, "spin_polarisation_at_fermi_level_percent": -23, "list_of_orders": [{"order": "the ground state's order (spins opposed in all of the Mn1–Mn4 pairs at 2.80 Å, all of the Mn3–Mn4 pairs at 2.80 Å, none of the Mn1–Mn3 pairs at 2.83 Å, all of the Mn2–Mn4 pairs at 2.87 Å, none of the Mn1–Mn2 pairs at 4.01 Å and none of the bridged Mn4–Mn4 pairs at 4.01 Å)", "energy_meV_per_magnetic_atom": -79}, {"order": "spins opposed in none of the Mn1–Mn4 pairs at 2.80 Å, all of the Mn3–Mn4 pairs at 2.80 Å, all of the Mn1–Mn3 pairs at 2.83 Å, all of the Mn2–Mn4 pairs at 2.87 Å, all of the Mn1–Mn2 pairs at 4.01 Å and none of the bridged Mn4–Mn4 pairs at 4.01 Å", "energy_meV_per_magnetic_atom": -68}, {"order": "spins opposed in half of the Mn1–Mn4 pairs at 2.80 Å, half of the Mn3–Mn4 pairs at 2.80 Å, none of the Mn1–Mn3 pairs at 2.83 Å, half of the Mn2–Mn4 pairs at 2.87 Å, none of the Mn1–Mn2 pairs at 4.01 Å and none of the bridged Mn4–Mn4 pairs at 4.01 Å", "energy_meV_per_magnetic_atom": -64}, {"order": "spins opposed in half of the Mn1–Mn4 pairs at 2.80 Å, half of the Mn3–Mn4 pairs at 2.80 Å, half of the Mn1–Mn3 pairs at 2.83 Å, half of the Mn2–Mn4 pairs at 2.87 Å, all of the Mn1–Mn2 pairs at 4.01 Å and all of the bridged Mn4–Mn4 pairs at 4.01 Å", "energy_meV_per_magnetic_atom": -5.1}, {"order": "parallel spins", "energy_meV_per_magnetic_atom": 0}]}, "ground_state": {"method": "r²SCAN", "program": "dft", "energy_above_hull_meV_per_atom": 1}, "notes_on_the_results": {"notes": ["By their coarse meshes of k-points, the list's energies can be several meV off.", "The polarisation is averaged over about 0.1 eV, and is negative since it favours the minority spin.", "Spins are opposed in all of the Mn1–Mn4 pairs at 2.76 Å and in all of the Mn3–Mn4 pairs at 2.76 Å. The pairs that N bridges at over 140° are Mn–N–Mn at 4.00 Å (180°) and 4.04 Å (175°), all parallel.", "This is the lowest state found from 35 collinear starts. The list's distances and energies, per Mn, are from rougher runs with fewer k-points, on the structure relaxed from parallel spins. With the two compared states relaxed and with the full k-points, this state lies 85 meV per Mn below parallel spins. The list leaves out further states, from −62 up."]}}